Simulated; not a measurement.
{"formula": "La2O2(CO3)", "space_group": "Ama2", "property": "effective masses", "method": {"name": "r²SCAN without spin–orbit coupling or phonons, as the bare bands' conductivity masses, averaged over each edge's carriers at 300 K", "program": "The DFT code and BoltzTraP2 26.3.1", "known_error": "In our tests against HSE06 with spin–orbit coupling, r²SCAN's mean masses were 8% off for the electrons of 12 semiconductors and 13% off for the holes of nine, which were mostly too light."}, "notes": ["A carrier's mass is the harmonic mean over directions.", "The distance to the next band is the least at one k-point, among the states within 0.1 eV of the edge.", "Coordinates of k are in the reciprocal axes of the conventional cell.", "The remaining notes are on the crystal's structure and ground state.", "The gap in r²SCAN is typically 20 to 30% too narrow, by our tests."], "structure": {"cell": {"a": 16.006, "b": 7.002, "c": 4.115}, "sites": [["La", "8c", 0.0953, 0.1672, 0], ["C", "4b", 0.25, 0.0358, 0.3905], ["O", "4b", 0.25, 0.1223, 0.1177], ["O", "8c", 0.0568, 0.3325, 0.5013], ["O", "8c", 0.179, 0.4941, 0.0213]], "relaxed_in": "r²SCAN", "starting_structure": "a calculated one from the Materials Project"}, "values": {"electron_mass_mₑ": 1.5, "electron_masses_by_direction_mₑ": {"along b": 1.1, "along c": 1.2, "along a": 3.9}, "electron_density_of_states_mass_mₑ": 2.5, "effective_density_of_conduction_states_at_300_K_per_cm3": 9.8e+19, "conduction_bottom_at": "near k = (0, 0, 0.66)", "distance_to_the_next_conduction_band_eV": 0.0, "hole_mass_mₑ": 2.6, "hole_masses_by_direction_mₑ": {"along c": 1.6, "along b": 2.1, "along a": 22}, "hole_density_of_states_mass_mₑ": 4.5, "effective_density_of_valence_states_at_300_K_per_cm3": 2.4e+20, "valence_top_at": "near k = (0, 0, 0.66)", "distance_to_the_next_valence_band_eV": 0.0}, "ground_state": {"method": "r²SCAN", "program": "dft", "energy_above_hull_meV_per_atom": 23, "magnetic_order": "none"}, "notes_on_the_results": {"notes": ["The remaining notes are on the crystal's structure and ground state.", "The crystal lies 23 meV per atom above another structure of this formula, one from the Materials Project in space group C2/c."]}, "run_times": {"this_property": ["r²SCAN single point with band energies, 4 runs (16 atoms, 48 k-points): from 12 s (bands at 62 k-points) to 34 s (bands at 320 k-points) on 16 vCPUs (AMD EPYC), summing to 1.7 min.", "r²SCAN single point with band energies, 2 runs (16 atoms, 48 k-points): 10 s (bands at 2 k-points) and 18 s (bands at 30 k-points) on 4 vCPUs (AMD EPYC).", "BoltzTraP2, band interpolation and Boltzmann transport (16 atoms, 6 bands, 219 irreducible k-points): 8 s on 4 vCPUs (AMD EPYC).", "Together these used 29 vCPU-minutes."]}}